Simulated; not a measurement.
{"series": "Wet etching by HF, with 4 further water molecules: Si(SiH₃)–SiH₃, with H or OH on the centre", "what_changes": "the number of OH groups on the centre", "about": "These values are gathered from the members' own records, and the series may have further members that aren't given here. A pair of members is compared in the methods that have both. The methods disagree on it if two put it in opposite orders, each by more than any stated margin, and it's otherwise too close to tell if one is within that margin. Signs are counted likewise. A percentage is null where the mean size is within the margin. Agreement between methods doesn't show that they're right.", "quantities": [{"quantity": "the free-energy barrier at 25 °C, in kJ/mol, as the largest rise from the separate reactants, their complex or an intermediate", "methods_and_checks": ["Each cluster is a free molecule, whose name gives the bond that breaks after a dash, or as atoms 1 and 2 of its SMILES, and one step's rate isn't a film's etch rate. The functionals' values are def2-TZVPD single points by PySCF 2.15.1, in SMD water unless another continuum is named, on B3LYP-D4's structures, which a learned potential proposed, and with B3LYP-D4's vibrations. Any CCSD(T) is Psi4 1.11's DLPNO, with MP2's correction to the basis limit and ωB97M-V's solvation. The separate reactants are the cluster alone, and the etchant with its waters, each at 1 mol/L but for water, which is pure. Every method's barrier is along the path whose top is the lowest found by ωB97M-V, though it may start from a minimum beside that path, and every method's highest free energy is on that same path, which needn't be the lowest by the other methods. These calculations missed their check against measurements. ωB97M-V's barriers are 13 kJ/mol (17%) off on average for molecules in water, and order 49 of 53 clearly different pairs rightly, but its differences are about as far off as the measured ones are large. Against films' etch rates it's 27 kJ/mol (30%) off for Si, Ge and their compounds, and 44 (54%) too low for metals' oxides. It orders only 24 of 35 clear pairs of films rightly, and wrongly makes nitride faster than silica in dilute HF, and Ge slower than Si in H₂O₂."], "members": [{"member": "SiH₂(SiH₃)–SiH₃", "note": "Direct.", "ωB97M-V": 107.2, "PBE0-D3(BJ)": 112.5, "r²SCAN-D4": 106.0, "LC-ωPBE-D3(BJ)": 120.9, "CCSD(T)": 122.0, "ωB97M-V in C-PCM": 117.6}, {"member": "Si(SiH₃)(OH)₂–SiH₃", "note": "Associative.", "ωB97M-V": 68.2, "PBE0-D3(BJ)": 72.6, "r²SCAN-D4": 66.5, "LC-ωPBE-D3(BJ)": 90.0, "CCSD(T)": 80.8, "ωB97M-V in C-PCM": 78.9}], "agreement": {"margin": 4.0, "all methods": {"on_each_member's_sign": {"agree": 2, "disagree": 0}, "on_each_pair's_order": {"agree": 1, "disagree": 0}}, "PBE0-D3(BJ) against ωB97M-V": {"on_each_member's_sign": {"agree": 2, "disagree": 0}, "on_each_pair's_order": {"agree": 1, "disagree": 0}, "mean_difference": 4.85, "mean_absolute_difference_as_percent_of_the_mean_size": 5.5, "mean_absolute_difference_in_changes_between_members_as_percent_of_their_mean_size": 2.3}, "r²SCAN-D4 against ωB97M-V": {"on_each_member's_sign": {"agree": 2, "disagree": 0}, "on_each_pair's_order": {"agree": 1, "disagree": 0}, "mean_difference": -1.45, "mean_absolute_difference_as_percent_of_the_mean_size": 1.7, "mean_absolute_difference_in_changes_between_members_as_percent_of_their_mean_size": 1.3}, "LC-ωPBE-D3(BJ) against ωB97M-V": {"on_each_member's_sign": {"agree": 2, "disagree": 0}, "on_each_pair's_order": {"agree": 1, "disagree": 0}, "mean_difference": 17.8, "mean_absolute_difference_as_percent_of_the_mean_size": 20.2, "mean_absolute_difference_in_changes_between_members_as_percent_of_their_mean_size": 20.8}, "CCSD(T) against ωB97M-V": {"on_each_member's_sign": {"agree": 2, "disagree": 0}, "on_each_pair's_order": {"agree": 1, "disagree": 0}, "mean_difference": 13.7, "mean_absolute_difference_as_percent_of_the_mean_size": 15.6, "mean_absolute_difference_in_changes_between_members_as_percent_of_their_mean_size": 5.6}, "ωB97M-V in C-PCM against ωB97M-V": {"on_each_member's_sign": {"agree": 2, "disagree": 0}, "on_each_pair's_order": {"agree": 1, "disagree": 0}, "mean_difference": 10.5, "mean_absolute_difference_as_percent_of_the_mean_size": 12.0, "mean_absolute_difference_in_changes_between_members_as_percent_of_their_mean_size": 0.8}}}, {"quantity": "the path's highest free energy above the separate reactants at 25 °C, in kJ/mol", "methods_and_checks": ["Each cluster is a free molecule, whose name gives the bond that breaks after a dash, or as atoms 1 and 2 of its SMILES, and one step's rate isn't a film's etch rate. The functionals' values are def2-TZVPD single points by PySCF 2.15.1, in SMD water unless another continuum is named, on B3LYP-D4's structures, which a learned potential proposed, and with B3LYP-D4's vibrations. Any CCSD(T) is Psi4 1.11's DLPNO, with MP2's correction to the basis limit and ωB97M-V's solvation. The separate reactants are the cluster alone, and the etchant with its waters, each at 1 mol/L but for water, which is pure. Every method's barrier is along the path whose top is the lowest found by ωB97M-V, though it may start from a minimum beside that path, and every method's highest free energy is on that same path, which needn't be the lowest by the other methods. These calculations missed their check against measurements. ωB97M-V's barriers are 13 kJ/mol (17%) off on average for molecules in water, and order 49 of 53 clearly different pairs rightly, but its differences are about as far off as the measured ones are large. Against films' etch rates it's 27 kJ/mol (30%) off for Si, Ge and their compounds, and 44 (54%) too low for metals' oxides. It orders only 24 of 35 clear pairs of films rightly, and wrongly makes nitride faster than silica in dilute HF, and Ge slower than Si in H₂O₂."], "members": [{"member": "SiH₂(SiH₃)–SiH₃", "ωB97M-V": 107.2, "PBE0-D3(BJ)": 112.5, "r²SCAN-D4": 106.0, "LC-ωPBE-D3(BJ)": 120.9, "CCSD(T)": 122.0, "ωB97M-V in C-PCM": 117.6}, {"member": "Si(SiH₃)(OH)₂–SiH₃", "ωB97M-V": 68.2, "PBE0-D3(BJ)": 72.6, "r²SCAN-D4": 66.5, "LC-ωPBE-D3(BJ)": 90.0, "CCSD(T)": 80.8, "ωB97M-V in C-PCM": 78.9}], "agreement": {"margin": 4.0, "all methods": {"on_each_member's_sign": {"agree": 2, "disagree": 0}, "on_each_pair's_order": {"agree": 1, "disagree": 0}}, "PBE0-D3(BJ) against ωB97M-V": {"on_each_member's_sign": {"agree": 2, "disagree": 0}, "on_each_pair's_order": {"agree": 1, "disagree": 0}, "mean_difference": 4.85, "mean_absolute_difference_as_percent_of_the_mean_size": 5.5, "mean_absolute_difference_in_changes_between_members_as_percent_of_their_mean_size": 2.3}, "r²SCAN-D4 against ωB97M-V": {"on_each_member's_sign": {"agree": 2, "disagree": 0}, "on_each_pair's_order": {"agree": 1, "disagree": 0}, "mean_difference": -1.45, "mean_absolute_difference_as_percent_of_the_mean_size": 1.7, "mean_absolute_difference_in_changes_between_members_as_percent_of_their_mean_size": 1.3}, "LC-ωPBE-D3(BJ) against ωB97M-V": {"on_each_member's_sign": {"agree": 2, "disagree": 0}, "on_each_pair's_order": {"agree": 1, "disagree": 0}, "mean_difference": 17.8, "mean_absolute_difference_as_percent_of_the_mean_size": 20.2, "mean_absolute_difference_in_changes_between_members_as_percent_of_their_mean_size": 20.8}, "CCSD(T) against ωB97M-V": {"on_each_member's_sign": {"agree": 2, "disagree": 0}, "on_each_pair's_order": {"agree": 1, "disagree": 0}, "mean_difference": 13.7, "mean_absolute_difference_as_percent_of_the_mean_size": 15.6, "mean_absolute_difference_in_changes_between_members_as_percent_of_their_mean_size": 5.6}, "ωB97M-V in C-PCM against ωB97M-V": {"on_each_member's_sign": {"agree": 2, "disagree": 0}, "on_each_pair's_order": {"agree": 1, "disagree": 0}, "mean_difference": 10.5, "mean_absolute_difference_as_percent_of_the_mean_size": 12.0, "mean_absolute_difference_in_changes_between_members_as_percent_of_their_mean_size": 0.8}}}, {"quantity": "the free energy of the whole reaction with the neutral reagent, between separate molecules with no explicit water at 25 °C, in kJ/mol", "methods_and_checks": ["Each cluster is a free molecule, whose name gives the bond that breaks after a dash, or as atoms 1 and 2 of its SMILES, and one step's rate isn't a film's etch rate. The functionals' values are def2-TZVPD single points by PySCF 2.15.1, in SMD water unless another continuum is named, on B3LYP-D4's structures, which a learned potential proposed, and with B3LYP-D4's vibrations. Any CCSD(T) is Psi4 1.11's DLPNO, with MP2's correction to the basis limit and ωB97M-V's solvation. The separate reactants are the cluster alone, and the etchant with its waters, each at 1 mol/L but for water, which is pure.", "Against eight measured equilibria, ωB97M-V's net reactions are 28 kJ/mol (109%) too favourable for the four in which HF replaces a borate's OH, and 6 (47%) off on average for the rest.", "Against the NBS tables (Wagman et al., J. Phys. Chem. Ref. Data 11, Suppl. 2, 1982), ωB97M-V in SMD hydrates a lone HF 14 kJ/mol (43%) too weakly, and a water 4 kJ/mol (16%) too strongly, which by itself makes the side with HF too high."], "members": [{"member": "SiH₂(SiH₃)–SiH₃", "ωB97M-V": -104.9, "PBE0-D3(BJ)": -81.4, "r²SCAN-D4": -97.3, "LC-ωPBE-D3(BJ)": -89.7, "CCSD(T)": -98.3, "ωB97M-V in C-PCM": -106.2}, {"member": "Si(SiH₃)(OH)₂–SiH₃", "ωB97M-V": -163.4, "PBE0-D3(BJ)": -140.1, "r²SCAN-D4": -158.7, "LC-ωPBE-D3(BJ)": -147.7, "CCSD(T)": -158.3, "ωB97M-V in C-PCM": -165.0}], "agreement": {"margin": 4.0, "all methods": {"on_each_member's_sign": {"agree": 2, "disagree": 0}, "on_each_pair's_order": {"agree": 1, "disagree": 0}}, "PBE0-D3(BJ) against ωB97M-V": {"on_each_member's_sign": {"agree": 2, "disagree": 0}, "on_each_pair's_order": {"agree": 1, "disagree": 0}, "mean_difference": 23.4, "mean_absolute_difference_as_percent_of_the_mean_size": 17.4, "mean_absolute_difference_in_changes_between_members_as_percent_of_their_mean_size": 0.3}, "r²SCAN-D4 against ωB97M-V": {"on_each_member's_sign": {"agree": 2, "disagree": 0}, "on_each_pair's_order": {"agree": 1, "disagree": 0}, "mean_difference": 6.15, "mean_absolute_difference_as_percent_of_the_mean_size": 4.6, "mean_absolute_difference_in_changes_between_members_as_percent_of_their_mean_size": 5.0}, "LC-ωPBE-D3(BJ) against ωB97M-V": {"on_each_member's_sign": {"agree": 2, "disagree": 0}, "on_each_pair's_order": {"agree": 1, "disagree": 0}, "mean_difference": 15.5, "mean_absolute_difference_as_percent_of_the_mean_size": 11.5, "mean_absolute_difference_in_changes_between_members_as_percent_of_their_mean_size": 0.9}, "CCSD(T) against ωB97M-V": {"on_each_member's_sign": {"agree": 2, "disagree": 0}, "on_each_pair's_order": {"agree": 1, "disagree": 0}, "mean_difference": 5.85, "mean_absolute_difference_as_percent_of_the_mean_size": 4.4, "mean_absolute_difference_in_changes_between_members_as_percent_of_their_mean_size": 2.6}, "ωB97M-V in C-PCM against ωB97M-V": {"on_each_member's_sign": {"agree": 2, "disagree": 0}, "on_each_pair's_order": {"agree": 1, "disagree": 0}, "mean_difference": -1.45, "mean_absolute_difference_as_percent_of_the_mean_size": 1.1, "mean_absolute_difference_in_changes_between_members_as_percent_of_their_mean_size": 0.5}}}]}